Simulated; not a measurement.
{"material": "amorphous Hf₂Nb₂O₉ on 4H-SiC", "family": "amorphous insulators on GaN and silicon carbide", "design": {"channel": "4H-SiC", "host": "Hf", "guest": "Nb", "share": 0.5, "nitrogen": 0}, "what": "one cell of amorphous Hf₂Nb₂O₉", "formula": "Hf16Nb16O72", "method": "Quenched from the melt with the learned potential PET-MAD, which also gave the vibrations, and relaxed with its cell in r²SCAN (our DFT code). The gap with vibrations is from one snapshot, so its difference from the gap at rest is noisy. A gap is at Γ. It passes over one filled level for every 20 anions, and up to as many empty ones that are spread over fewer than ten atoms. The number of empty levels that are passed over is 0 in r²SCAN, 0 in HSE06, and in dielectric-dependent PBE0 0 at rest and 3 in the snapshot. So those four gaps may not all end on the same level. With no empty level passed over in each, and the same filled ones, the gaps would be 3.92, 5.00, 5.81 and 5.30 eV. Our DFT code is version 0.2.0, and VASP is version 6.6.1, in our patched build r10. PET-MAD gives forces in two ways, as the gradient of its energy and by a quicker direct prediction, which needn't agree with it. This cell was quenched with the gradient, and the glasses in the method's own check against measurements with the direct forces. The optical permittivity is from r²SCAN in VASP.", "check_against_measurements": {"summary": "Barriers for holes were compared with 18 photoemission values from three groups, mostly of simple oxides on GaN. A change of insulator within one group's values was 0.63 eV off, against 1.03 eV for predicting no change, but among the metal oxides alone it was hardly better than predicting no change. Barriers for electrons failed the same check (1.6 eV off, no better than no change), and oxynitrides, the interface's own dipole and the other properties are unchecked.", "properties": {"barrier for holes": {"bar": "missed, with an error in a change of 0.63 eV, where 0.5 was allowed and predicting no change gives 1.03", "least_change_taken_as_resolved": "0.65 eV"}}, "failed": {"barrier for electrons": "an error in a change of 1.63 eV, against a bar of 0.50 and 1.60 for predicting no change"}}, "known_limit": "Against 12 measured cases on GaN and SiC, ten of this method's conduction edges were within about 0.8 eV, as often high as low. MgO's was about 3 eV too low, and that of an oxide of Al and Ti 1.5 eV too high. So a change in the barrier for electrons between insulators was no better than predicting none.", "caveats": ["By our own rule, a cell is partly crystallised if its cations' strongest Bragg peak is over half a perfect crystal's. Glassy ones have 0.15 to 0.4 of it, and some lie between.", "The hybrid's gaps of these glasses can miss those of real films by about 2 eV either way. Silica's is 9.9 eV against a measured 8.9 (Afanas'ev and Stesmans, 2000), and MgO's barriers on GaN are 2.3 eV for holes and 0.1 for electrons, against a measured 1.2 and 2.8 (Supardan and colleagues, 2019)."], "quench_ps": 14.4, "partly_crystallised": false, "density_g_cm3": 5.872, "optical_permittivity_zz": 3.93, "gap_ev": {"r2scan": 3.921, "hse06": 4.999, "dielectric_dependent_pbe0": 5.809, "dielectric_dependent_pbe0_with_vibrations": 5.577}, "cations": {"Hf": {"anions_around": 5.875, "median_bond_angstrom": 2.087}, "Nb": {"anions_around": 5.438, "median_bond_angstrom": 1.961}}, "largest_force_left_ev_angstrom": 0.04, "structure_from_learned_potential": {"lattice_angstrom": [[11.598, 0.0, 0.0], [0.0, 11.598, 0.0], [0.0, 0.0, 11.598]], "sites_fractional": [["O", 0.5447, 0.7975, 0.7862], ["Hf", 0.5412, 0.1941, 0.9311], ["Nb", 0.7907, 0.1195, 0.8147], ["O", 0.437, 0.8189, 0.4785], ["Hf", 0.2494, 0.855, 0.3896], ["O", 0.9371, 0.3265, 0.5648], ["O", 0.9328, 0.6812, 0.803], ["Hf", 0.0029, 0.2494, 0.7033], ["O", 0.0589, 0.1286, 0.5801], ["O", 0.7098, 0.1392, 0.9651], ["Nb", 0.3859, 0.0811, 0.192], ["O", 0.5523, 0.8167, 0.2423], ["O", 0.9247, 0.9019, 0.5661], ["O", 0.4838, 0.9917, 0.6395], ["O", 0.8252, 0.5931, 0.1091], ["Nb", 0.0571, 0.0129, 0.8987], ["O", 0.062, 0.2166, 0.9113], ["O", 0.8637, 0.3612, 0.0335], ["Nb", 0.6166, 0.8747, 0.9096], ["O", 0.8853, 0.5312, 0.6522], ["O", 0.103, 0.3629, 0.1489], ["Hf", 0.6273, 0.2395, 0.3026], ["O", 0.5374, 0.2212, 0.4842], ["O", 0.1769, 0.9269, 0.5276], ["O", 0.215, 0.3828, 0.9371], ["O", 0.5338, 0.0053, 0.917], ["O", 0.5374, 0.7762, 0.024], ["O", 0.0843, 0.9117, 0.7694], ["O", 0.2389, 0.6988, 0.4749], ["O", 0.0202, 0.4067, 0.7968], ["Nb", 0.0476, 0.5613, 0.7694], ["Nb", 0.4363, 0.8318, 0.6625], ["Nb", 0.7872, 0.0534, 0.0938], ["O", 0.0216, 0.5493, 0.9626], ["O", 0.4332, 0.5325, 0.8271], ["O", 0.758, 0.7683, 0.978], ["O", 0.769, 0.7316, 0.282], ["Nb", 0.7768, 0.5995, 0.7305], ["O", 0.2533, 0.1622, 0.205], ["Hf", 0.5943, 0.1157, 0.6074], ["O", 0.475, 0.1735, 0.0927], ["O", 0.4095, 0.3705, 0.6429], ["O", 0.8951, 0.0571, 0.9569], ["O", 0.738, 0.9354, 0.7979], ["O", 0.5407, 0.083, 0.2892], ["Nb", 0.5105, 0.4646, 0.1841], ["Hf", 0.3087, 0.5366, 0.9416], ["O", 0.2693, 0.2655, 0.4138], ["O", 0.1091, 0.016, 0.0598], ["Nb", 0.037, 0.8961, 0.1414], ["Hf", 0.1469, 0.2804, 0.2925], ["O", 0.7553, 0.2689, 0.4103], ["Nb", 0.0586, 0.9767, 0.6204], ["Nb", 0.7297, 0.4457, 0.0206], ["O", 0.1045, 0.5494, 0.6113], ["Hf", 0.4048, 0.3461, 0.467], ["O", 0.356, 0.9481, 0.1073], ["O", 0.2097, 0.0706, 0.8629], ["Nb", 0.1381, 0.56, 0.4573], ["O", 0.9574, 0.0793, 0.76], ["O", 0.99, 0.731, 0.1477], ["O", 0.2951, 0.4978, 0.4195], ["O", 0.4784, 0.3427, 0.3003], ["O", 0.9911, 0.2214, 0.3308], ["Nb", 0.2326, 0.2342, 0.853], ["Hf", 0.8981, 0.628, 0.2679], ["O", 0.8639, 0.4732, 0.3376], ["O", 0.0083, 0.8512, 0.9721], ["Hf", 0.0369, 0.375, 0.9947], ["O", 0.4289, 0.6573, 0.6194], ["O", 0.3931, 0.2343, 0.8575], ["Nb", 0.9042, 0.3332, 0.41], ["Hf", 0.7668, 0.9032, 0.6214], ["O", 0.6174, 0.1734, 0.7682], ["Hf", 0.4048, 0.6358, 0.4312], ["Hf", 0.6791, 0.7291, 0.1324], ["Hf", 0.3973, 0.783, 0.1307], ["O", 0.0319, 0.651, 0.3791], ["O", 0.6191, 0.3543, 0.9515], ["O", 0.7371, 0.736, 0.6502], ["O", 0.644, 0.5058, 0.6954], ["Hf", 0.5334, 0.9245, 0.3709], ["O", 0.3656, 0.9781, 0.3393], ["O", 0.8418, 0.2628, 0.7871], ["Nb", 0.4841, 0.5088, 0.6733], ["O", 0.3052, 0.8443, 0.7249], ["O", 0.7636, 0.0837, 0.6404], ["O", 0.308, 0.679, 0.0344], ["O", 0.134, 0.8869, 0.2694], ["Hf", 0.9194, 0.6906, 0.9829], ["O", 0.6566, 0.3722, 0.1805], ["O", 0.6858, 0.9348, 0.09], ["O", 0.1822, 0.2679, 0.7099], ["O", 0.7725, 0.5442, 0.8933], ["O", 0.3946, 0.4534, 0.0785], ["O", 0.1926, 0.5957, 0.8206], ["O", 0.4905, 0.5865, 0.2814], ["O", 0.334, 0.739, 0.2849], ["O", 0.0829, 0.4171, 0.3931], ["O", 0.7466, 0.1586, 0.2019], ["O", 0.6131, 0.5675, 0.0904], ["O", 0.9051, 0.9723, 0.1854], ["O", 0.6548, 0.9561, 0.495], ["O", 0.502, 0.5008, 0.4945]]}, "structure_after_r2scan": {"lattice_angstrom": [[11.953, -0.05, -0.178], [-0.05, 11.308, 0.113], [-0.178, 0.113, 11.5]], "sites_fractional": [["O", 0.5442, 0.7924, 0.7885], ["Hf", 0.5414, 0.1977, 0.9281], ["Nb", 0.7885, 0.1234, 0.8177], ["O", 0.43, 0.8252, 0.4781], ["Hf", 0.2522, 0.8648, 0.3928], ["O", 0.9446, 0.3287, 0.5656], ["O", 0.9274, 0.6877, 0.8017], ["Hf", 0.0053, 0.2474, 0.7095], ["O", 0.0608, 0.1278, 0.5885], ["O", 0.7086, 0.1426, 0.9672], ["Nb", 0.3863, 0.0853, 0.1871], ["O", 0.5535, 0.8088, 0.2534], ["O", 0.9172, 0.9007, 0.5676], ["O", 0.4815, 0.9965, 0.6406], ["O", 0.8255, 0.5905, 0.1147], ["Nb", 0.0502, 0.0149, 0.9005], ["O", 0.057, 0.214, 0.9027], ["O", 0.8653, 0.3569, 0.0354], ["Nb", 0.6162, 0.8734, 0.9095], ["O", 0.8792, 0.5316, 0.6528], ["O", 0.0993, 0.3598, 0.1479], ["Hf", 0.6327, 0.2394, 0.3049], ["O", 0.5461, 0.222, 0.4754], ["O", 0.1642, 0.9203, 0.5255], ["O", 0.2097, 0.3816, 0.9405], ["O", 0.5372, 0.0084, 0.9146], ["O", 0.5399, 0.7798, 0.0285], ["O", 0.0866, 0.9115, 0.7719], ["O", 0.2423, 0.6978, 0.4727], ["O", 0.0201, 0.4109, 0.7979], ["Nb", 0.0427, 0.5701, 0.769], ["Nb", 0.4367, 0.8311, 0.6617], ["Nb", 0.7869, 0.056, 0.0976], ["O", 0.016, 0.5517, 0.9645], ["O", 0.4212, 0.5246, 0.8104], ["O", 0.7557, 0.7735, 0.983], ["O", 0.7748, 0.7311, 0.2895], ["Nb", 0.7746, 0.5967, 0.7315], ["O", 0.2565, 0.1667, 0.1902], ["Hf", 0.5939, 0.1196, 0.6092], ["O", 0.4776, 0.1779, 0.0883], ["O", 0.4244, 0.3554, 0.6328], ["O", 0.8897, 0.0614, 0.9594], ["O", 0.734, 0.937, 0.7992], ["O", 0.5437, 0.083, 0.2831], ["Nb", 0.511, 0.4643, 0.1709], ["Hf", 0.3088, 0.5331, 0.9306], ["O", 0.2779, 0.2556, 0.4044], ["O", 0.096, 0.0268, 0.0657], ["Nb", 0.033, 0.8996, 0.1472], ["Hf", 0.1478, 0.2723, 0.2913], ["O", 0.7647, 0.2603, 0.4127], ["Nb", 0.0538, 0.97, 0.6204], ["Nb", 0.7357, 0.4447, 0.0299], ["O", 0.0971, 0.5553, 0.6122], ["Hf", 0.4094, 0.343, 0.4554], ["O", 0.3626, 0.9446, 0.1084], ["O", 0.2047, 0.0676, 0.8767], ["Nb", 0.1415, 0.5575, 0.4598], ["O", 0.9477, 0.0718, 0.7604], ["O", 0.9873, 0.73, 0.1495], ["O", 0.2971, 0.4942, 0.4265], ["O", 0.4833, 0.3418, 0.2917], ["O", 0.9985, 0.2089, 0.3343], ["Nb", 0.2349, 0.2321, 0.8586], ["Hf", 0.9007, 0.6285, 0.2724], ["O", 0.8746, 0.465, 0.3348], ["O", 0.0032, 0.8556, 0.9738], ["Hf", 0.033, 0.3738, 0.992], ["O", 0.4352, 0.6556, 0.6121], ["O", 0.3905, 0.2358, 0.8579], ["Nb", 0.9107, 0.3214, 0.4098], ["Hf", 0.7658, 0.9064, 0.6234], ["O", 0.6193, 0.1828, 0.7682], ["Hf", 0.4009, 0.6375, 0.424], ["Hf", 0.6814, 0.7364, 0.1406], ["Hf", 0.4033, 0.7738, 0.1335], ["O", 0.0378, 0.6495, 0.379], ["O", 0.6232, 0.3595, 0.9547], ["O", 0.7302, 0.7356, 0.6508], ["O", 0.6429, 0.4998, 0.7019], ["Hf", 0.5306, 0.9275, 0.3725], ["O", 0.367, 0.9917, 0.3413], ["O", 0.8456, 0.2668, 0.7863], ["Nb", 0.4895, 0.5016, 0.6658], ["O", 0.3092, 0.8394, 0.7208], ["O", 0.7589, 0.0897, 0.6409], ["O", 0.3174, 0.671, 0.0312], ["O", 0.1334, 0.8938, 0.2733], ["Hf", 0.9119, 0.6901, 0.9833], ["O", 0.6612, 0.3766, 0.1849], ["O", 0.6862, 0.9348, 0.1007], ["O", 0.181, 0.2714, 0.7155], ["O", 0.7769, 0.5503, 0.8997], ["O", 0.4063, 0.4408, 0.0564], ["O", 0.1836, 0.604, 0.8246], ["O", 0.4632, 0.5877, 0.258], ["O", 0.3287, 0.7502, 0.2848], ["O", 0.0928, 0.4107, 0.3929], ["O", 0.7489, 0.1599, 0.2065], ["O", 0.6171, 0.5724, 0.0938], ["O", 0.9035, 0.9708, 0.1903], ["O", 0.6483, 0.9558, 0.4994], ["O", 0.505, 0.5022, 0.4849]]}, "run_times": ["r²SCAN and HSE06 on the channel's crystal in our DFT code (8 atoms): 8 s on 16 vCPUs (Intel Xeon).", "melt and quench of the insulator on the channel with PET-MAD, 10 runs (271 atoms): 576 to 1,947 s each on 16 vCPUs (AMD EPYC, Intel Xeon).", "r²SCAN relaxation of the stack in our DFT code, 10 runs (367 atoms): 253 to 1,104 s each on 16 vCPUs (AMD EPYC, Intel Xeon).", "melt, quench and vibrations of the glass with PET-MAD, on its energy's gradient, 6 runs (104 atoms): 3,554 to 3,708 s each on 4 vCPUs (AMD EPYC).", "r²SCAN relaxation of the glass in our DFT code, 6 runs (104 atoms): 164 to 990 s each on 16 vCPUs (AMD EPYC, Intel Xeon).", "levels of the glass in our DFT code, once with HSE06 and twice with dielectric-dependent PBE0, 6 runs (104 atoms): 339 to 436 s each on 16 vCPUs (AMD EPYC)."]}